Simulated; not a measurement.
{"formula": "Co2GeTa4Se12", "space_group": "C2/m", "property": "plasma frequency and Fermi velocity", "method": {"name": "r²SCAN+rVV10", "program": "The DFT code and BoltzTraP2 26.3.1", "known_error": "In our tests on 28 metals, its plasma frequencies missed the measured ones by 13% in the median and were mostly too high, most of all in the magnets Fe and FeSn, at 1.7 and 2.6 times the measured."}, "notes": ["The sums over the Fermi surface are at 300 K, without spin–orbit coupling. The plasma frequency is Drude's, unscreened. All electrons are taken to have one mean free path λ, which isn't calculated. Correlations that make electrons heavier are left out."], "caution": "Some of these results are doubtful; see the notes after them.", "structure": {"cell": {"a": 13.139, "b": 3.39, "c": 19.58, "beta": 107.55}, "sites": [["Co", "4i", 0.2335, 0, 0.2875], ["Ge", "2a", 0, 0, 0], ["Ta", "4i", 0.255, 0, 0.5924], ["Ta", "4i", 0.3676, 0, 0.8404], ["Se", "4i", 0.0244, 0, 0.8722], ["Se", "4i", 0.1313, 0, 0.4539], ["Se", "4i", 0.1802, 0, 0.7585], ["Se", "4i", 0.2008, 0, 0.0827], ["Se", "4i", 0.3799, 0, 0.3931], ["Se", "4i", 0.3963, 0, 0.7123]], "relaxed_in": "r²SCAN+rVV10", "starting_structure": "a calculated one from the Open Quantum Materials Database"}, "values": {"plasma_frequency_eV": 1.09, "rms_fermi_velocity_1e5_m_per_s": 2.69, "resistivity_times_mean_free_path_1e-16_ohm_m2": 134, "lowest_plasma_frequency_eV": 0.26, "highest_plasma_frequency_eV": 1.81, "resistivity_times_mean_free_path_along_best_axis_1e-16_ohm_m2": 52.9, "resistivity_times_mean_free_path_along_worst_axis_1e-16_ohm_m2": null}, "ground_state": {"method": "r²SCAN+rVV10", "program": "dft", "energy_above_hull_meV_per_atom": 44, "magnetic_order": "none"}, "notes_on_the_results": {"notes": ["The plasma frequency is 1.81 eV along b, 0.48 at 2° from c and 0.26 at 2° from the normal to the bc plane, with a root mean square of 1.09. On their own k-mesh, these sums have 0.14 states per eV and atom at the Fermi level.", "The resistivity times λ is 52.9 × 10⁻¹⁶ Ω m² along b, 378 at 3° from c and 1200 at 3° from the normal to the bc plane, with a harmonic mean of 134. A product of over 999 isn't given as a value, since it is only rough, and the k-mesh's noise can make it far too low.", "These figures aren't quite converged: between the two densest k-meshes that were used, the lowest, the middle and the highest plasma frequency differ by 0.00, 0.00 and 0.06 eV, and their root mean square by 3%.", "A check of the slopes at some points suggests that the interpolation makes the plasma frequency about 5% too low.", "Its free electrons move almost only along one direction. Such a metal often opens a gap by a Peierls distortion, which needs a larger cell or less symmetry than the relaxation allows.", "In this method it has few carriers, whose number rests on a slight overlap of the bands, so these figures are only rough.", "The remaining notes are on the crystal's structure and ground state.", "The ground state's bands, in r²SCAN+rVV10, touch or overlap only slightly, and that functional can close a real gap."]}, "run_times": {"this_property": ["r²SCAN+rVV10 single point with band energies, 25 runs (19 atoms, 144 k-points): from 33 s (bands at 62 k-points) to 3.6 min (bands at 960 k-points) on 16 vCPUs (Intel Xeon), summing to 55 min.", "BoltzTraP2, band interpolation and Boltzmann transport, 4 runs (19 atoms, 5 bands): from 2 s (62 irreducible k-points) to 6 s (1,202 irreducible k-points) on 4 vCPUs (Intel Xeon), summing to 12 s.", "BoltzTraP2, band interpolation and Boltzmann transport, 2 runs (19 atoms, 5 bands): 21 s (3,326 irreducible k-points) and 5.9 min (10,558 irreducible k-points) on 32 vCPUs (AMD EPYC).", "Together these used 18 vCPU-hours."]}}